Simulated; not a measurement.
{"formula": "Y3NiAl3Ge2", "space_group": "P-62m", "property": "surface energy and work function", "of": {"face": "(1 0 -1 0)", "termination": "Y, with Ge at 0.42 Å beneath it as cut"}, "method": {"name": "r²SCAN on a slab", "program": "dft", "known_error": "In our r²SCAN tests, work functions were 0.2 eV too low on average and up to 0.7 (37 faces of 16 crystals), and five elements' mean surface energies within 21% of measurement; compounds' are untested."}, "notes": ["The surface stress is rough: in our test on one face of a metal, it went from 0.8 to 1.9 N/m with the mesh and the thickness.", "The cut breaks 13.8 Y–Al (3.31 Å), 13.8 Y–Ge (2.97 Å), 13.8 Y–Y (3.66 Å) and 6.9 Al–Ge (2.76 Å) bonds per nm², for the two new faces together.", "The slab is bare and stoichiometric. A learned potential (PET-OMat) chose its cut and starting positions, from which r²SCAN relaxed it. A reconstruction may have been missed, and no other thickness was tried."], "values": {"surface_energy_J_per_m2": 1.15, "work_function_eV": 3.03, "tensile_surface_stress_averaged_over_directions_N_per_m": 1.5, "outer_atoms_move_out_from_slab_middle_A": {"Y": -0.08}}, "structure": {"cell": {"a": 6.934, "c": 4.165}, "sites": [["Y", "3f", 0.4033, 0, 0], ["Ni", "1a", 0, 0, 0], ["Al", "3g", 0.7736, 0, 0.5], ["Ge", "2d", "1/3", "2/3", 0.5]], "relaxed_in": "r²SCAN", "starting_structure": "a measured one from the Crystallography Open Database", "slab": {"atoms": 27, "thickness_A": 18.0, "surface_cell": {"a": 4.17, "b": 6.93, "gamma": 90.0}}}, "ground_state": {"method": "r²SCAN", "program": "dft", "energy_above_hull_meV_per_atom": 0, "magnetic_order": "none"}, "run_times": {"this_property": ["The learned potential PET-OMat, first guess at the structure, which DFT may not use (9 atoms): 13 s on 4 vCPUs (AMD EPYC).", "The learned potential PET-OMat, screening and relaxations of candidate slabs, 3 runs (at most 112 atoms): from 18 s (1 face) to 3.4 min (11 faces) on 16 vCPUs, summing to 4.5 min.", "r²SCAN relaxation in a fixed cell, 3 runs (27 atoms, cell with vacuum): from 30 s (36 k-points, 4 steps) to 66 s (54 k-points, 5 steps) on 16 vCPUs (AMD EPYC), summing to 2.1 min.", "r²SCAN single point, 3 runs (27 atoms, cell with vacuum): from 22 s (64 k-points) to 63 s (104 k-points) on 16 vCPUs (AMD EPYC), summing to 1.9 min.", "r²SCAN single point, 3 runs (9 atoms): from 22 s (1,024 k-points) to 70 s (1,235 k-points) on 4 vCPUs (AMD EPYC), summing to 2.5 min.", "Together these used 2.5 vCPU-hours.", "These runs were for 3 cuts of its faces together."]}}